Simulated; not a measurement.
{"material": "hydrogenated amorphous silicon, with 10% H", "defect": "H vacancy", "method": "These results are calculated by density functional theory, in the hybrid HSE06 unless a key names another functional. The film is modelled by 6 periodic cells, with no surface, which were chosen from 20 for a low energy, a wide gap and few dangling bonds. First learned NEP potentials quenched them from the melt at about 20 K/ps and a chosen density, with springs against gas molecules, and the learned PET-MAD-S 1.6 annealed those. r²SCAN then aged each by keeping whichever of over 100 local disturbances lowered it, and r²SCAN+rVV10 relaxed it to zero stress. Plain r²SCAN then relaxed its atoms once more. Each site is a random H atom of a cell. The film only relaxes about the defect, and isn't melted or annealed with it. The search can move the defect by a bond or more, and to another place at each charge. A plane-wave PAW code relaxed each charge at fixed volume and spin, first in r²SCAN (500 eV) from distorted starts and from the neighbouring charges' structures, and then in HSE06 (450 eV) from the best of those, at Γ. Spin–orbit coupling and zero-point motion are left out. Charged cells have Kumagai and Oba's correction, and vertical levels that of Gake et al., both in our own code, with the film's dielectric constants from perturbation theory in r²SCAN, at Γ in one to three of its cells.", "known_error": "The cell's size and the search weren't tested for this film. In oxides and nitrides each moved a site's level in HSE06 by about 0.2 eV. Three of its six cells have a three-fold Si of their own, and HSE06 gaps about 0.35 eV narrower. A state with no unpaired electron may hold its pair away from any added defect.", "check_against_measurements": "Only one quantity was checked in this film. In HSE06, the U of the dangling bond that an H vacancy leaves was 0.15 eV, with a standard deviation of 0.24 over four sites, against about 0.3 from spin resonance.", "definitions": "A level is the Fermi level at which two relaxed charges are equal in energy, whatever barrier lies between them. A vertical level keeps the atoms of its first charge, and has no attraction between electron and hole. Each method's edges are its own highest filled and lowest empty levels of the same cell with nothing added. They can be tail states, and they and the film's own traps can lie on the miscoordinated atoms that a fast quench leaves. U is the level at which a charge gains an electron less that at which it loses one. It is given only at sites where every carrier is on or beside the defect, so its mean needn't be the difference of the mean levels. A carrier counts as spread if under about half of it lies in a sphere of 15 atoms' volume. So small a cell can't hold a shallow, hydrogen-like state. A state with no unpaired electron is spin-restricted. Each method has its own state of each charge, which is the lowest that it found, except that one with a spread carrier has to be 0.7 eV lower to count, and one with a carrier trapped elsewhere 0.5 eV. Charges that weren't tried can be lower, as the film itself can trap further carriers. A bond is any contact within 0.45 Å of the covalent radii's sum that no third atom bridges at over 80°. Formation energies have the Fermi level at the method's own valence edge, and exchange atoms with H₂ molecules. They leave out what the glass itself gained, where undoing the defect shows a gain. That as first relaxed is of the vacancy where it was made, with no search. An atom's spin or share is that in its Voronoi cell.", "charges_tried": ["+1", "0", "−1"], "site": "1 of 6", "place_angstrom": [11.3, 13.44, 1.04], "bonds_of_the_H_that_was_there_in_r2scan": "Si at 1.50 Å", "the_host_cells_atoms_by_number_of_bonds_in_r2scan": {"H": {"1": 12}, "Si": {"4": 108}}, "structure_before_relaxing_made_from_the_r2scan_host": {"lattice_angstrom": [[12.889, 0.17, -0.217], [0.167, 13.565, -0.238], [-0.216, -0.236, 13.363]], "positions_angstrom": {"H1": [11.04, 7.11, 0.62], "H2": [-0.08, 4.54, 3.49], "H3": [2.37, 5.29, 12.05], "H4": [10.95, 6.59, 2.96], "H5": [0.14, 6.29, 12.87], "H6": [2.85, 7.66, 13.01], "H7": [1.88, 4.07, 1.22], "H8": [12.53, 2.19, 10.69], "H9": [13.6, 1.8, 12.94], "H10": [11.26, 4.22, 6.18], "H11": [11.87, 16.85, 12.92], "Si12": [7.2, 9.91, 1.19], "Si13": [7.74, 13.59, 6.39], "Si14": [0.79, 6.51, 9.7], "Si15": [7.3, 9.81, 12.26], "Si16": [10.1, 4.69, 5.36], "Si17": [12.51, 6.84, 5.56], "Si18": [3.3, 1.0, 10.6], "Si19": [12.1, 7.32, 7.86], "Si20": [2.73, 10.0, 1.83], "Si21": [7.11, 1.82, 1.74], "Si22": [12.41, 10.38, 4.37], "Si23": [8.63, 8.16, 4.4], "Si24": [8.63, 10.06, 5.85], "Si25": [6.67, 7.94, 8.61], "Si26": [12.18, 0.68, 5.45], "Si27": [2.74, 4.73, 5.06], "Si28": [6.55, 12.12, 1.31], "Si29": [5.68, 8.16, 1.5], "Si30": [8.85, 8.09, 11.91], "Si31": [3.01, -0.19, 2.15], "Si32": [8.84, 5.26, 7.19], "Si33": [2.57, 7.98, 9.45], "Si34": [10.52, 6.75, 4.38], "Si35": [0.37, 12.79, 8.56], "Si36": [8.28, 6.93, 9.95], "Si37": [11.86, 2.97, 9.6], "Si38": [2.83, 12.03, 5.29], "Si39": [8.36, 3.12, 7.87], "Si40": [6.44, 4.75, 3.54], "Si41": [3.37, 1.85, 3.01], "Si42": [0.52, 2.55, 5.99], "Si43": [6.31, 3.34, 8.95], "Si44": [7.92, 2.17, 5.82], "Si45": [7.96, 12.0, 4.7], "Si46": [7.2, 4.87, 10.49], "Si47": [5.27, 11.26, 8.05], "Si48": [3.27, 5.66, 7.13], "Si49": [4.77, 13.22, 0.17], "Si50": [-0.53, 1.94, 0.09], "Si51": [9.77, 1.88, 9.19], "Si52": [3.33, 10.41, 6.92], "Si53": [5.31, 5.78, 11.46], "Si54": [7.38, 10.09, 7.91], "Si55": [8.96, 11.33, 9.28], "Si56": [5.1, 9.39, 11.62], "Si57": [11.23, -0.63, 7.12], "Si58": [5.32, 4.5, 7.15], "Si59": [4.34, 11.01, 10.21], "Si60": [1.08, 8.42, 5.25], "Si61": [9.56, 7.34, 0.65], "Si62": [3.18, 3.35, 1.2], "Si63": [11.04, 8.89, 11.68], "Si64": [2.74, 2.32, 5.22], "Si65": [3.4, 12.59, 11.56], "Si66": [0.82, 2.89, 8.31], "Si67": [5.51, 1.2, 9.68], "Si68": [9.07, 9.03, 2.28], "Si69": [2.51, 8.21, 3.39], "Si70": [5.59, 1.37, 13.16], "Si71": [6.78, 6.31, 6.9], "Si72": [9.65, 12.59, 3.15], "Si73": [3.36, 0.49, 6.68], "Si74": [6.97, 0.52, 11.44], "Si75": [10.9, 4.94, 10.6], "Si76": [6.19, 6.14, 0.37], "Si77": [11.5, 10.67, 0.2], "Si78": [1.31, 10.7, 8.21], "Si79": [4.8, 4.94, 1.81], "Si80": [0.95, 12.86, 2.15], "Si81": [2.13, 4.72, 9.05], "Si82": [6.66, 6.88, 4.64], "Si83": [9.43, 13.34, 8.03], "Si84": [10.85, 10.54, 2.5], "Si85": [8.96, 4.08, 11.84], "Si86": [2.75, 8.11, 7.05], "Si87": [10.99, 13.98, 11.73], "Si88": [3.35, 4.56, 11.19], "Si89": [10.7, 1.03, 3.76], "Si90": [4.85, 7.64, 10.11], "Si91": [3.99, 8.97, 0.12], "Si92": [-0.57, 12.32, 10.66], "Si93": [8.46, 5.28, 0.55], "Si94": [9.68, -1.23, 13.13], "Si95": [5.62, 13.51, 7.45], "Si96": [1.31, 11.53, 11.89], "Si97": [2.2, 10.1, 10.24], "Si98": [4.9, 8.12, 3.74], "Si99": [0.87, 11.08, 0.68], "Si100": [8.18, 3.78, 2.34], "Si101": [5.59, 1.43, 3.6], "Si102": [3.87, 11.63, 3.27], "Si103": [8.09, 11.86, 11.38], "Si104": [10.17, 6.26, 8.78], "Si105": [6.0, 12.57, 3.51], "Si106": [10.96, 10.7, 6.18], "Si107": [0.43, 4.64, 4.9], "Si108": [11.1, 10.47, 9.89], "Si109": [8.99, 1.77, 11.36], "Si110": [0.68, 12.28, 4.44], "Si111": [8.54, 13.32, 1.21], "Si112": [12.14, 9.67, 7.92], "Si113": [5.94, 3.19, 5.21], "Si114": [12.28, 6.76, 11.39], "Si115": [9.37, 2.87, 4.13], "Si116": [3.66, 2.54, 12.36], "Si117": [3.53, 6.15, 3.29], "Si118": [1.92, 0.86, 8.64], "Si119": [11.98, 0.97, 1.84]}}, "gap_in_hse06_ev": 1.55, "gap_in_r2scan_ev": 1.18, "levels": [{"charges": "+1/0", "above_valence_edge_in_hse06_ev": 0.52, "below_conduction_edge_in_hse06_ev": 1.03, "above_valence_edge_in_r2scan_ev": 0.29}, {"charges": "0/−1", "above_valence_edge_in_hse06_ev": 0.96, "below_conduction_edge_in_hse06_ev": 0.6, "above_valence_edge_in_r2scan_ev": 0.75}], "vertical_levels": [{"from_charge": "+1", "to_charge": "0", "above_valence_edge_in_hse06_ev": 0.74, "below_conduction_edge_in_hse06_ev": 0.81}, {"from_charge": "0", "to_charge": "+1", "above_valence_edge_in_hse06_ev": 0.19, "below_conduction_edge_in_hse06_ev": 1.36}, {"from_charge": "0", "to_charge": "−1", "above_valence_edge_in_hse06_ev": 1.28, "below_conduction_edge_in_hse06_ev": 0.28}, {"from_charge": "−1", "to_charge": "0", "above_valence_edge_in_hse06_ev": 0.62, "below_conduction_edge_in_hse06_ev": 0.93}], "u_by_charge_in_hse06_ev": {"0": 0.43}, "neutral_formation_energy_as_first_relaxed_in_hse06_ev": 0.21, "neutral_formation_energy_as_first_relaxed_in_r2scan_ev": 0.1, "states_in_hse06": [{"charge": "+1", "unpaired_electrons": 0, "lowest_of_the_charges_tried_at_fermi_levels": "below 0.52 eV", "formation_energy_in_hse06_ev": -0.32, "formation_energy_in_r2scan_ev": -0.19, "correction_included_in_hse06_ev": 0.11, "unpaired_electrons_tried_in_either_method": [0], "starts": {"HSE06": 1, "r²SCAN": 8}, "largest_force_ev_per_angstrom": 0.009}, {"charge": "0", "unpaired_electrons": 1, "carriers": "on or beside the defect", "lowest_of_the_charges_tried_at_fermi_levels": "above 0.52 eV and below 0.96 eV", "formation_energy_in_hse06_ev": 0.21, "formation_energy_in_r2scan_ev": 0.1, "atoms_with_most_spin": [{"atom": "Si119", "spin": 0.56, "from_where_the_vacancy_was_made_angstrom": 2.1, "bonds": "Si at 2.29, Si at 2.30, Si at 2.30 Å"}], "unpaired_electrons_tried_in_either_method": [1], "starts": {"HSE06": 1, "r²SCAN": 9}, "largest_force_ev_per_angstrom": 0.018, "relaxed_positions_of_atoms_that_moved_over_0.15_angstrom": {"Si119": [12.37, 1.42, 2.09]}}, {"charge": "−1", "unpaired_electrons": 0, "carriers": "paired, and not located", "lowest_of_the_charges_tried_at_fermi_levels": "above 0.96 eV", "formation_energy_in_hse06_ev": 1.16, "formation_energy_in_r2scan_ev": 0.85, "correction_included_in_hse06_ev": 0.12, "other_minima": [{"uncorrected_energy_over_this_in_hse06_ev": 0.53, "unpaired_electrons": 2, "carriers": "some trapped elsewhere in the film"}], "unpaired_electrons_tried_in_either_method": [0, 2], "starts": {"HSE06": 2, "r²SCAN": 11}, "largest_force_ev_per_angstrom": 0.02, "relaxed_positions_of_atoms_that_moved_over_0.15_angstrom": {"H11": [11.98, 16.81, 12.79], "Si50": [-0.45, 1.92, 0.25], "Si80": [0.85, 13.02, 2.14], "Si87": [11.03, 13.99, 11.89], "Si89": [10.79, 1.03, 3.51], "Si119": [12.65, 1.74, 2.32]}}], "converged_relaxations_on_16_vcpus": {"HSE06": {"count": 4, "median_seconds": 76, "longest_seconds": 110}, "r²SCAN": {"count": 28, "median_seconds": 28, "longest_seconds": 59}}}